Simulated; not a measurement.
{"series": "ZnO with 16 Mg on cation sites, in a cell of 48 formula units, as a film", "what_changes": "the strain", "about": "These values are gathered from the members' own records, and the series may have further members that aren't given here. A pair of members is compared in the methods that have both. The methods disagree on it if two put it in opposite orders, each by more than any stated margin, and it's otherwise too close to tell if one is within that margin. Signs are counted likewise. A percentage is null where the mean size is within the margin. Agreement between methods doesn't show that they're right.", "quantities": [{"quantity": "the wurtzite phase's gap, in eV", "methods_and_checks": ["DFT, from structures that the learned potential PET-MAD proposed. Each semilocal functional has its own relaxations, and any other method is a single point on those of r²SCAN+rVV10. A film is a bulk cell, strained from its own composition's stress-free wurtzite phase. The gap counts a defect's level. The nearest checks against measurements follow. The HSE06 gap, against AlScN, AlBN, AlYN and ZnMgO films: 12% off on 13 values (mark 10%); the changes are 39% off; 7 of 8 go the right way. This missed our marks."], "members": [{"member": "-3%", "r²SCAN+rVV10": 1.99, "r²SCAN": 2.04, "PBEsol": 1.44, "LDA": 1.55, "HSE06": 3.31}, {"member": "-2%", "r²SCAN+rVV10": 2.01, "r²SCAN": 2.05, "PBEsol": 1.46, "LDA": 1.57, "HSE06": 3.32}, {"member": "-1%", "r²SCAN+rVV10": 2.02, "r²SCAN": 2.06, "PBEsol": 1.47, "LDA": 1.58, "HSE06": 3.33}, {"member": "0%", "r²SCAN+rVV10": 2.03, "r²SCAN": 2.07, "PBEsol": 1.48, "LDA": 1.59, "HSE06": 3.34}, {"member": "1%", "r²SCAN+rVV10": 2.03, "r²SCAN": 2.07, "PBEsol": 1.49, "LDA": 1.6, "HSE06": 3.32}, {"member": "2%", "r²SCAN+rVV10": 2.04, "r²SCAN": 2.07, "PBEsol": 1.48, "LDA": 1.61, "HSE06": 3.3}, {"member": "3%", "r²SCAN+rVV10": 2.05, "r²SCAN": 2.07, "PBEsol": 1.48, "LDA": 1.61, "HSE06": 3.28}], "agreement": {"margin": 0.03, "all methods": {"on_each_member's_sign": {"agree": 7, "disagree": 0}, "on_each_pair's_order": {"agree": 0, "disagree": 1, "too_close_to_tell": 20}}, "r²SCAN against r²SCAN+rVV10": {"on_each_member's_sign": {"agree": 7, "disagree": 0}, "on_each_pair's_order": {"agree": 0, "disagree": 0, "too_close_to_tell": 21}, "mean_difference": 0.0371, "mean_absolute_difference_as_percent_of_the_mean_size": 1.8, "mean_absolute_difference_in_changes_between_members_as_percent_of_their_mean_size": null}, "PBEsol against r²SCAN+rVV10": {"on_each_member's_sign": {"agree": 7, "disagree": 0}, "on_each_pair's_order": {"agree": 4, "disagree": 0, "too_close_to_tell": 17}, "mean_difference": -0.553, "mean_absolute_difference_as_percent_of_the_mean_size": 27.3, "mean_absolute_difference_in_changes_between_members_as_percent_of_their_mean_size": null}, "LDA against r²SCAN+rVV10": {"on_each_member's_sign": {"agree": 7, "disagree": 0}, "on_each_pair's_order": {"agree": 5, "disagree": 0, "too_close_to_tell": 16}, "mean_difference": -0.437, "mean_absolute_difference_as_percent_of_the_mean_size": 21.6, "mean_absolute_difference_in_changes_between_members_as_percent_of_their_mean_size": null}, "HSE06 against r²SCAN+rVV10": {"on_each_member's_sign": {"agree": 7, "disagree": 0}, "on_each_pair's_order": {"agree": 0, "disagree": 1, "too_close_to_tell": 20}, "mean_difference": 1.29, "mean_absolute_difference_as_percent_of_the_mean_size": 63.7, "mean_absolute_difference_in_changes_between_members_as_percent_of_their_mean_size": null}}}, {"quantity": "the barrier to uniform reversal by the layered hexagonal structure, in meV per formula unit", "methods_and_checks": ["DFT, from structures that the learned potential PET-MAD proposed. Each semilocal functional has its own relaxations, and any other method is a single point on those of r²SCAN+rVV10. A film is a bulk cell, strained from its own composition's stress-free wurtzite phase. A barrier is its top over the starting state, so it leaves out the larger climb from any lower structure on the way. Barriers have no measured values. The nearest checks against measurements follow, for r²SCAN+rVV10. The steepest slope of a uniform reversal's energy against its polarisation, in stress-free cells, against alloy films' coercive fields: 4.0 times as large on 9 values (mark 50%). This missed our marks. In clamped AlScN it's 6 times. Films switch by nuclei and moving walls. That slope's relative changes, against those of coercive fields: the changes are 39% off; 12 of 14 go the right way. This met our marks."], "members": [{"member": "-3%", "note": "Its own record lists a doubt. In LDA the band by the layered hexagonal structure settled on another way than in r²SCAN+rVV10, so its top (359.4 meV per formula unit) isn't counted as this route's barrier.", "r²SCAN+rVV10": 362.6, "r²SCAN": 352.0, "PBEsol": 332.1, "HSE06": 366.5}, {"member": "-2%", "r²SCAN+rVV10": 325.1, "r²SCAN": 318.3, "PBEsol": 302.9, "LDA": 328.1, "HSE06": 347.7}, {"member": "-1%", "r²SCAN+rVV10": 262.0, "r²SCAN": 261.8, "PBEsol": 253.3, "LDA": 272.0, "HSE06": 294.8}, {"member": "0%", "r²SCAN+rVV10": 201.1, "r²SCAN": 204.1, "PBEsol": 198.7, "LDA": 211.2, "HSE06": 237.1}, {"member": "1%", "r²SCAN+rVV10": 146.3, "r²SCAN": 151.7, "PBEsol": 148.7, "LDA": 155.9, "HSE06": 184.0}, {"member": "2%", "r²SCAN+rVV10": 97.6, "r²SCAN": 104.7, "PBEsol": 103.9, "LDA": 106.7, "HSE06": 135.6}, {"member": "3%", "r²SCAN+rVV10": 54.7, "r²SCAN": 62.7, "PBEsol": 64.0, "LDA": 63.2, "HSE06": 91.6}], "agreement": {"margin": 2.0, "all methods": {"on_each_member's_sign": {"agree": 7, "disagree": 0}, "on_each_pair's_order": {"agree": 21, "disagree": 0}}, "r²SCAN against r²SCAN+rVV10": {"on_each_member's_sign": {"agree": 7, "disagree": 0}, "on_each_pair's_order": {"agree": 21, "disagree": 0}, "mean_difference": 0.843, "mean_absolute_difference_as_percent_of_the_mean_size": 2.8, "mean_absolute_difference_in_changes_between_members_as_percent_of_their_mean_size": 6.0}, "PBEsol against r²SCAN+rVV10": {"on_each_member's_sign": {"agree": 7, "disagree": 0}, "on_each_pair's_order": {"agree": 21, "disagree": 0}, "mean_difference": -6.54, "mean_absolute_difference_as_percent_of_the_mean_size": 5.6, "mean_absolute_difference_in_changes_between_members_as_percent_of_their_mean_size": 12.5}, "HSE06 against r²SCAN+rVV10": {"on_each_member's_sign": {"agree": 7, "disagree": 0}, "on_each_pair's_order": {"agree": 21, "disagree": 0}, "mean_difference": 29.7, "mean_absolute_difference_as_percent_of_the_mean_size": 14.3, "mean_absolute_difference_in_changes_between_members_as_percent_of_their_mean_size": 9.1}, "LDA against r²SCAN+rVV10": {"on_each_member's_sign": {"agree": 6, "disagree": 0}, "on_each_pair's_order": {"agree": 15, "disagree": 0}, "mean_difference": 8.38, "mean_absolute_difference_as_percent_of_the_mean_size": 4.6, "mean_absolute_difference_in_changes_between_members_as_percent_of_their_mean_size": 2.1}}}, {"quantity": "the barrier on the lowest free path found, in meV per formula unit", "methods_and_checks": ["DFT, from structures that the learned potential PET-MAD proposed. Each semilocal functional has its own relaxations, and any other method is a single point on those of r²SCAN+rVV10. A film is a bulk cell, strained from its own composition's stress-free wurtzite phase. A barrier is its top over the starting state, so it leaves out the larger climb from any lower structure on the way. On a free path the rows of atoms needn't reverse in step, so its barrier depends on the cell's size. The main method is r²SCAN+rVV10. The other methods have only the saddle that is highest in the main one. Barriers have no measured values. The nearest checks against measurements follow, for r²SCAN+rVV10. The steepest slope of a uniform reversal's energy against its polarisation, in stress-free cells, against alloy films' coercive fields: 4.0 times as large on 9 values (mark 50%). This missed our marks. In clamped AlScN it's 6 times. Films switch by nuclei and moving walls. That slope's relative changes, against those of coercive fields: the changes are 39% off; 12 of 14 go the right way. This met our marks."], "members": [{"member": "-3%", "r²SCAN+rVV10": 72.1, "r²SCAN": 65.5, "PBEsol": 63.1, "LDA": 71.6, "HSE06": 58.8}, {"member": "-2%", "r²SCAN+rVV10": 68.3, "r²SCAN": 62.5, "PBEsol": 59.7, "LDA": 67.3, "HSE06": 57.1}, {"member": "-1%", "r²SCAN+rVV10": 64.6, "r²SCAN": 59.3, "PBEsol": 56.8, "LDA": 63.8, "HSE06": 54.8}, {"member": "0%", "r²SCAN+rVV10": 60.5, "r²SCAN": 55.8, "PBEsol": 53.5, "LDA": 59.9, "HSE06": 52.3}, {"member": "1%", "r²SCAN+rVV10": 56.2, "r²SCAN": 52.1, "PBEsol": 50.5, "LDA": 56.4, "HSE06": 49.6}, {"member": "2%", "r²SCAN+rVV10": 51.4, "r²SCAN": 48.4, "PBEsol": 47.0, "LDA": 52.0, "HSE06": 47.9}, {"member": "3%", "r²SCAN+rVV10": 44.6, "r²SCAN": 44.0, "PBEsol": 42.4, "LDA": 45.7, "HSE06": 51.0}], "agreement": {"margin": 2.0, "all methods": {"on_each_member's_sign": {"agree": 7, "disagree": 0}, "on_each_pair's_order": {"agree": 16, "disagree": 1, "too_close_to_tell": 4}}, "r²SCAN against r²SCAN+rVV10": {"on_each_member's_sign": {"agree": 7, "disagree": 0}, "on_each_pair's_order": {"agree": 21, "disagree": 0}, "mean_difference": -4.3, "mean_absolute_difference_as_percent_of_the_mean_size": 7.2, "mean_absolute_difference_in_changes_between_members_as_percent_of_their_mean_size": 19.9}, "PBEsol against r²SCAN+rVV10": {"on_each_member's_sign": {"agree": 7, "disagree": 0}, "on_each_pair's_order": {"agree": 21, "disagree": 0}, "mean_difference": -6.39, "mean_absolute_difference_as_percent_of_the_mean_size": 10.7, "mean_absolute_difference_in_changes_between_members_as_percent_of_their_mean_size": 24.8}, "LDA against r²SCAN+rVV10": {"on_each_member's_sign": {"agree": 7, "disagree": 0}, "on_each_pair's_order": {"agree": 21, "disagree": 0}, "mean_difference": -0.143, "mean_absolute_difference_as_percent_of_the_mean_size": 1.1, "mean_absolute_difference_in_changes_between_members_as_percent_of_their_mean_size": 7.9}, "HSE06 against r²SCAN+rVV10": {"on_each_member's_sign": {"agree": 7, "disagree": 0}, "on_each_pair's_order": {"agree": 16, "disagree": 1, "too_close_to_tell": 4}, "mean_difference": -6.6, "mean_absolute_difference_as_percent_of_the_mean_size": 14.1, "mean_absolute_difference_in_changes_between_members_as_percent_of_their_mean_size": 62.3}}}, {"quantity": "the polarisation that reverses by the layered hexagonal structure, in μC/cm²", "methods_and_checks": ["DFT, from structures that the learned potential PET-MAD proposed. Each semilocal functional has its own relaxations, and any other method is a single point on those of r²SCAN+rVV10. A film is a bulk cell, strained from its own composition's stress-free wurtzite phase. The nearest checks against measurements follow, for r²SCAN+rVV10. The polarisation, against the remanent one of AlScN, AlBN, AlYN, AlGdN, GaScN and ZnMgO films: 7% off on 15 values (mark 10%); the changes are 37% off; 6 of 6 go the right way. This met our marks."], "members": [{"member": "-3%", "r²SCAN+rVV10": 96.0, "r²SCAN": 95.3, "PBEsol": 95.7, "LDA": 98.6}, {"member": "-2%", "r²SCAN+rVV10": 91.5, "r²SCAN": 90.9, "PBEsol": 91.3, "LDA": 94.0}, {"member": "-1%", "r²SCAN+rVV10": 87.0, "r²SCAN": 86.6, "PBEsol": 86.9, "LDA": 89.4}, {"member": "0%", "r²SCAN+rVV10": 82.5, "r²SCAN": 82.2, "PBEsol": 82.5, "LDA": 84.8}, {"member": "1%", "r²SCAN+rVV10": 77.8, "r²SCAN": 77.7, "PBEsol": 78.1, "LDA": 80.1}, {"member": "2%", "r²SCAN+rVV10": 72.8, "r²SCAN": 73.1, "PBEsol": 73.4, "LDA": 75.1}, {"member": "3%", "r²SCAN+rVV10": 67.1, "r²SCAN": 67.9, "PBEsol": 68.2, "LDA": 69.4}], "agreement": {"margin": 0.3, "all methods": {"on_each_member's_sign": {"agree": 7, "disagree": 0}, "on_each_pair's_order": {"agree": 21, "disagree": 0}}, "r²SCAN against r²SCAN+rVV10": {"on_each_member's_sign": {"agree": 7, "disagree": 0}, "on_each_pair's_order": {"agree": 21, "disagree": 0}, "mean_difference": -0.143, "mean_absolute_difference_as_percent_of_the_mean_size": 0.6, "mean_absolute_difference_in_changes_between_members_as_percent_of_their_mean_size": 5.0}, "PBEsol against r²SCAN+rVV10": {"on_each_member's_sign": {"agree": 7, "disagree": 0}, "on_each_pair's_order": {"agree": 21, "disagree": 0}, "mean_difference": 0.2, "mean_absolute_difference_as_percent_of_the_mean_size": 0.5, "mean_absolute_difference_in_changes_between_members_as_percent_of_their_mean_size": 4.7}, "LDA against r²SCAN+rVV10": {"on_each_member's_sign": {"agree": 7, "disagree": 0}, "on_each_pair's_order": {"agree": 21, "disagree": 0}, "mean_difference": 2.39, "mean_absolute_difference_as_percent_of_the_mean_size": 2.9, "mean_absolute_difference_in_changes_between_members_as_percent_of_their_mean_size": 1.1}}}]}